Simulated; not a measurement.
{"formula": "YbPO4", "space_group": "I4_1/a", "property": "lattice thermal conductivity", "of": {"temperature_K": 300}, "method": {"name": "the phonons' Boltzmann equation with three-phonon, four-phonon and isotope scattering but none by spins, and wave-like tunnelling between branches, on forces from r²SCAN", "program": "The DFT code, phono3py 4.13 and FourPhonon 1.3, with our own scripts for the force constants", "known_error": "In our test of r²SCAN near 300 K on 44 crystals that are bonded in three dimensions, it lay typically 13% above single crystals' measured values and 50% above polycrystals', and one in ten was off by a factor of 2. None of those was a metal or a magnet, or held hydrogen."}, "notes": ["The crystal is taken as perfectly ordered, and any mixing of its elements on one kind of site, as in a solid solution, would usually lower the conductivity, and greatly if their masses differ widely.", "The conductivity is a mean over directions, for the perfect lattice as it is at 0 K, whether or not that survives to this temperature.", "The force constants were fitted to the forces in 118 randomly displaced supercells, with Born charges found by perturbation theory with PBEsol+U, on the crystal as relaxed in that, with a U of 5.4 eV on Yb.", "The forces are those of the ferromagnetic state that was calculated, at 0 K. Heat that the spins carry is left out, and so is their scattering of phonons. That scattering would lower the lattice's part, above all where the spins are disordered. In our test at 300 K, MnF₂, MnO and MnTe, and NiO and Fe₂O₃ with a U, came out at 0.7 to 1.4 times their measured conductivities, but Cr₂O₃ at 3.4 times.", "The strongest bonds set the cubic forces' share, which says little of a loosely held atom.", "The carriers' medians are weighted by the heat that each mode carries, and that of the free path needn't be the product of the other two. These medians follow whichever modes still carry the heat, so more scattering can raise them.", "Branches are counted from the lowest at each wavevector.", "The phonons' mesh has 810 wavevectors, and a listed mode's share of the heat is that of all its equivalent wavevectors together. The modes nearest Γ also stand for the longer waves that the mesh misses, so their shares, and those of the lowest frequencies, depend on the mesh.", "Tunnelling between branches is in the conductivity, and is left out of the shares of the heat and of the medians.", "The heat capacity and the diffusivity too are the vibrations' alone.", "Wavevectors q are in the reciprocal axes of the conventional cell.", "The values leave out spin–orbit coupling.", "The remaining notes are on the crystal's structure and ground state.", "A real form can lie above another if it is made at high pressure or temperature. DFT can also misrank two forms, as r²SCAN puts rutile above anatase, and hcp Co above bcc.", "r²SCAN binds trivalent Yb too weakly, by about 0.6 eV for each Yb atom beyond its usual error, and divalent YbCl₂ by 0.4, in our tests against measurement. It also puts Yb's filled 4f levels too high, which narrows the gap of a compound of divalent Yb or closes it.", "Beside the open 4f shell of trivalent Ce, Eu or Yb, the gap in r²SCAN usually opens at the 4f levels, and was 4 to 8 times too narrow in our tests on five oxides.", "With spin–orbit coupling a gap in r²SCAN is usually too narrow, so it needn't be nearer the real one than the gap without.", "r²SCAN can choose the wrong magnetic order, or give one to a crystal that really has none."], "caution": "Some of these results are doubtful; see the notes after them.", "structure": {"origin_choice": 2, "cell": {"a": 4.781, "c": 11.015}, "sites": [["Yb", "4a", 0, 0.25, 0.125], ["P", "4b", 0, 0.25, 0.625], ["O", "16f", 0.1278, 0.0076, 0.6998]], "relaxed_in": "r²SCAN", "starting_structure": "a calculated one from the Materials Project"}, "values": {"conductivity_W_per_m_K": 6.5, "conductivity_by_axis_W_per_m_K": {"a": 7.3, "b": 7.3, "c": 4.8}, "isotopically_pure_conductivity_W_per_m_K": 6.5, "conductivity_in_100_nm_grains_W_per_m_K": 4.3, "conductivity_by_axis_within_one_100_nm_grain_W_per_m_K": {"a": 4.9, "b": 4.9, "c": 3.1}, "frequency_below_which_heat_is_carried_in_100_nm_grains_cm-1": {"50%": 87, "90%": 328}, "percent_of_heat_by_the_lowest_three_branches_in_100_nm_grains": 60, "lattice_thermal_diffusivity_mm2_per_s": 2.5, "isochoric_heat_capacity_MJ_per_m3_K": 2.61, "heat_carriers": {"median_free_path_nm": 37, "median_speed_km_per_s": 3.1, "median_lifetime_ps": 11, "percent_of_heat_capacity_that_carries_half_the_heat": 0.74}, "frequency_below_which_heat_is_carried_cm-1": {"50%": 67, "90%": 286}, "percent_of_heat_by_frequency_cm-1": {"0 to 50": 28, "50 to 100": 42, "100 to 150": 11, "150 to 200": 2, "200 to 250": 3, "250 to 300": 5, "300 to 350": 3, "350 to 400": 1, "over 400": 5}, "percent_of_heat_by_branch": {"1": 26, "2": 20, "3": 27, "4": 2, "5": 5, "6": 2, "7 to 36": 18}, "modes_that_carry_the_most_heat": [{"branch": 3, "at": "q = (1/9, 0, 0)", "equivalent_wavevectors": 4, "frequency_cm-1": 51, "speed_km_per_s": 6.5, "lifetime_ps": 33, "percent_of_heat": 7.5}, {"branch": 3, "at": "q = (1/9, 0, 1/5)", "equivalent_wavevectors": 8, "frequency_cm-1": 61, "speed_km_per_s": 6.0, "lifetime_ps": 15, "percent_of_heat": 4.5}, {"branch": 1, "at": "q = (1/9, 0, 0)", "equivalent_wavevectors": 4, "frequency_cm-1": 27, "speed_km_per_s": 4.4, "lifetime_ps": 35, "percent_of_heat": 3.5}, {"branch": 1, "at": "q = (1/9, 0, 1/5)", "equivalent_wavevectors": 8, "frequency_cm-1": 32, "speed_km_per_s": 3.1, "lifetime_ps": 42, "percent_of_heat": 3.5}, {"branch": 3, "at": "q = (0, 0, 1/5)", "equivalent_wavevectors": 2, "frequency_cm-1": 35, "speed_km_per_s": 5.6, "lifetime_ps": 56, "percent_of_heat": 3.3}, {"branch": 2, "at": "q = (1/9, 0, 1/5)", "equivalent_wavevectors": 8, "frequency_cm-1": 36, "speed_km_per_s": 3.7, "lifetime_ps": 24, "percent_of_heat": 2.8}, {"branch": 1, "at": "q = (1/9, 1/9, 0)", "equivalent_wavevectors": 4, "frequency_cm-1": 36, "speed_km_per_s": 3.8, "lifetime_ps": 45, "percent_of_heat": 2.8}, {"branch": 3, "at": "q = (1/9, 1/9, 1/5)", "equivalent_wavevectors": 8, "frequency_cm-1": 78, "speed_km_per_s": 5.7, "lifetime_ps": 11, "percent_of_heat": 2.6}], "heat_capacity_weighted_anharmonic_linewidth_percent_of_frequency": 1.3, "cubic_forces_at_classical_thermal_displacements_percent_of_harmonic": 13, "four_phonon_percent_of_heat_carrying_phonons_scattering": 3, "tunnelling_percent_of_conductivity": 3}, "measured": ["Measured on YbPO4 (I41/amd): thermal conductivity 11.71 W/(m K) (polycrystal, 98% dense, 293 K, from thermal diffusivity and specific heat)."], "ground_state": {"method": "r²SCAN", "program": "dft", "energy_above_hull_meV_per_atom": 66, "magnetic_order": "ferromagnetic", "kind_of_order_is_decided_in_this_method": false}, "notes_on_the_results": {"notes": ["The conductivity would be 4% higher without four-phonon scattering, and 1% lower in the relaxation-time approximation.", "Our own correction for the longest sound waves, which phono3py's mesh samples poorly, gives 15% of the conductivity.", "The grains' walls are taken to scatter every phonon. The conductivity in grains includes 0.22 W/(m K) of tunnelling, which was calculated again with the walls' scattering added to the modes' widths. The values by axis within one grain include tunnelling.", "Tunnelling isn't calculated again for the mean values without four-phonon scattering and with one isotope of each element, but is held at 0.22 W/(m K).", "By the fitted force constants, the lowest optical mode at Γ is 116 cm⁻¹, moving the atoms mostly perpendicular to c, with 98% of its kinetic energy on Yb; and the lowest mode of the waves that double the cell, at the zone-boundary point q = (0, 0, 1), is 75 cm⁻¹, moving the atoms mostly perpendicular to c, with 85% of its kinetic energy on Yb and 11% on O. A mode can be low because its atoms are heavy, so these shares needn't show which atom is held most loosely.", "The fitted force constants give no imaginary phonon.", "Its harmonic spectrum, by frozen waves, isn't settled, since in the runs for the forces the crystal didn't keep the energy or the gap with which it relaxed. So its stability isn't known, and the same may have spoilt the numbers here.", "The remaining notes are on the crystal's structure and ground state.", "The crystal lies 66 meV per atom above another structure of this formula, a measured one (COD 9001660) in space group I4_1/amd.", "The magnetic order is undecided, since the lowest states are too close to rank with confidence.", "The gap depends on the order: in r²SCAN and on the same k-points, another state, with opposed spins and no net moment, has a gap that is 0.06 eV wider."]}, "run_times": {"this_property": ["Drawing of randomly displaced supercells: 1 s on 4 vCPUs (AMD EPYC).", "r²SCAN single point, 122 runs (spin-polarised): from 17 s (36 atoms, 16 k-points) to 5.0 min (60 atoms, 36 k-points) on 16 vCPUs, summing to 1.8 h.", "PBEsol+U single point, 5 runs (12 atoms, spin-polarised): from 8 s (36 k-points, light settings) to 52 s (288 k-points) on 4 vCPUs (Intel Xeon), summing to 1.9 min.", "PBEsol+U search for the lowest filling of the orbitals, 2 runs (12 atoms, 3×3×3 k-mesh, spin-polarised, light settings): 6 to 94 s each on 4 vCPUs (Intel Xeon).", "PBEsol+U relaxation (12 atoms, 75 k-points, spin-polarised, 6 steps): 85 s on 4 vCPUs (Intel Xeon).", "PBEsol+U single point with band energies (12 atoms, 288 k-points, bands at 82 k-points, spin-polarised): 14 s on 16 vCPUs (Intel Xeon).", "PBEsol+U single point with band energies, 2 runs (12 atoms, 288 k-points, spin-polarised): 54 s (bands at 30 k-points) and 62 s (bands at 34 k-points) on 4 vCPUs (Intel Xeon).", "PBEsol+U DFPT permittivity and Born charges with their ground state (12 atoms, 200 k-points, 480-point k-mesh for the field's response in a reduced basis, 800-point k-mesh for the sum of the electric susceptibility, spin-polarised): 7.5 min on 16 vCPUs (Intel Xeon).", "phono3py and FourPhonon, phonon Boltzmann transport with three-phonon scattering and randomly sampled four-phonon processes, after a fit of force constants to given forces (12 atoms, 810 three-phonon q-points): 3.8 min on 16 vCPUs (AMD EPYC).", "Together these used 32 vCPU-hours."]}}